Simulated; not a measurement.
{"formula": "Na3CePa2Se6", "space_group": "C2/m", "property": "band gap", "method": {"name": "HSE06, without phonons or spin–orbit coupling", "program": "dft", "known_error": "In our tests HSE06 left no gap in two magnets that are measured to have one of about 1 eV or more."}, "notes": ["The calculation keeps the crystal's symmetry, so it could miss a gap that needs orbitals or charges to order, or atoms to pair.", "The remaining notes are on the crystal's structure and ground state.", "Few compounds of Pa have been made, so a missing competing phase is likelier than usual.", "r²SCAN leaves the 4f electron of trivalent Ce at the Fermi level, which can make an insulator a metal. A partly filled 4f shell has several states in r²SCAN, and a calculation can end in one that is up to 0.1 eV per atom above the lowest.", "A partly filled 5f shell has several states in r²SCAN, and a calculation can end in one that is up to 0.1 eV per atom above the lowest, with another gap and another ranking of the magnetic orders.", "r²SCAN puts the filled 5f levels of protactinium too high and the empty ones too low, which can close a gap.", "r²SCAN+rVV10 can give a metal moments that are too large, or that the real one lacks, and can choose the wrong order."], "caution": "The crystal's structure or ground state is in some doubt; see the notes after the results.", "structure": {"cell": {"a": 7.216, "b": 12.514, "c": 7.387, "beta": 109.03}, "sites": [["Na", "2a", 0, 0, 0], ["Na", "4g", 0, 0.3349, 0], ["Ce", "2d", 0, 0.5, 0.5], ["Pa", "4h", 0, 0.1648, 0.5], ["Se", "4i", 0.2423, 0, 0.7457], ["Se", "8j", 0.2496, 0.1711, 0.2583]], "relaxed_in": "r²SCAN+rVV10", "starting_structure": "a calculated one from the Alexandria database"}, "values": {"band_gap_eV": 0.0}, "ground_state": {"method": "r²SCAN+rVV10", "program": "dft", "energy_above_hull_meV_per_atom": 39, "band_gap_eV": 0.0, "band_gap_with_spin_orbit_eV": 0.0, "magnetic_order": "antiferromagnetic"}, "notes_on_the_results": {"notes": ["The remaining notes are on the crystal's structure and ground state.", "The ground state's moments on protactinium are the spins alone, without the orbital moments that spin–orbit coupling brings. The real moments on protactinium, and their order, may be quite different, or they may vanish.", "Spin–orbit coupling takes the ground state's density of states at the Fermi level from 0.31 to 0.38 per eV per atom."]}, "run_times": {"this_property": ["HSE06 single point with band energies (24 atoms, 30 k-points, bands at 9 k-points, spin-polarised): 1.9 h on 32 vCPUs (Intel Xeon).", "PBEsol+U single point, with its SCF unconverged (24 atoms, 4 k-points, spin-polarised): 2.1 min on 4 vCPUs (Intel Xeon).", "PBEsol+U single point, 3 runs (24 atoms, 4 k-points, spin-polarised): 66 s to 8.6 min each on 4 vCPUs (Intel Xeon), summing to 11 min.", "PBEsol+U single point (24 atoms, 4 k-points, spin-polarised): 55 s on 16 vCPUs (AMD EPYC).", "PBEsol+U search for the lowest filling of the orbitals (24 atoms, 4 k-points, spin-polarised, light settings): 12 min on 4 vCPUs (Intel Xeon).", "HSE06 single point with band energies, with its SCF unconverged, 6 runs (24 atoms, 30 k-points, bands at 9 k-points, spin-polarised): 3.6 to 22 min each on 32 vCPUs, summing to 55 min.", "Together these used 92 vCPU-hours."]}}